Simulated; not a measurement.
{"formula": "C6H7N2NaO6", "space_group": "P-1", "property": "Bader charges", "method": {"name": "r²SCAN+rVV10, with Bader's analysis of the density", "program": "our DFT code", "known_error": "In our tests on over 100 crystals, our DFT code's and VASP's mean charges of an element differed by 0.01 e in the median, and by about 0.3 e at most, in perchlorates, where our DFT code's match a calculation with all the electrons."}, "notes": ["Sites are numbered by element in the order of the structure's list, and are given only where an element's atoms differ by 0.05 e or more.", "A Bader charge is not an oxidation state: in a salt it's usually smaller, and in an alloy it also counts how the atoms share the space.", "Our own script averages the atoms' charges, and gives any maximum of the density on a bond between two like atoms of a non-metal or metalloid to those atoms.", "The remaining notes are on the crystal's structure and ground state.", "The gap in r²SCAN+rVV10 is typically 20 to 30% too narrow, by our tests."], "structure": {"cell": {"a": 7.494, "b": 7.701, "c": 8.247, "alpha": 70.65, "beta": 71.71, "gamma": 85.95}, "sites": [["Na", "2i", 0.2235, 0.0246, 0.359], ["C", "2i", 0.1444, 0.6463, 0.2567], ["C", "2i", 0.2686, 0.3417, 0.9286], ["C", "2i", 0.3555, 0.6472, 0.1824], ["C", "2i", 0.3594, 0.8769, 0.8796], ["C", "2i", 0.3714, 0.4624, 0.7619], ["C", "2i", 0.4583, 0.7625, 0.0117], ["O", "2i", 0.0443, 0.5131, 0.2893], ["O", "2i", 0.0667, 0.8393, 0.6474], ["O", "2i", 0.0856, 0.7955, 0.2955], ["O", "2i", 0.1911, 0.8306, 0.9166], ["O", "2i", 0.257, 0.2024, 0.54], ["O", "2i", 0.4547, 1.0041, 0.7442], ["N", "2i", 0.3541, 0.2324, 0.042], ["N", "2i", 0.441, 0.5324, 0.2934], ["H", "2i", 0.0605, 0.2114, 0.6416], ["H", "2i", 0.024, 0.7129, 0.6787], ["H", "2i", 0.1091, 0.8443, 0.7478], ["H", "2i", 0.1162, 0.3338, 0.9702], ["H", "2i", 0.3189, 0.3248, 0.4689], ["H", "2i", 0.3021, 0.5557, 0.6718], ["H", "2i", 0.3339, 0.1301, 0.618]], "relaxed_in": "r²SCAN+rVV10", "starting_structure": "a measured one from the Crystallography Open Database"}, "values": {"mean_charges_e": {"Na": 0.89, "C": 0.98, "O": -1.27, "N": -1.29, "H": 0.49}, "charges_of_unlike_sites_e": {"C1": 1.78, "C2": 0.58, "C3": 0.57, "C4": 1.78, "C5": 0.55, "C6": 0.58, "H1": 0.67, "H2": 0.63, "H3": 0.64, "H4": 0.13, "H5": 0.62, "H6": 0.11, "H7": 0.65}, "mean_basin_volumes_Å3": {"Na": 8.3, "C": 7.6, "O": 17.5, "N": 15.7, "H": 2.9}}, "ground_state": {"method": "r²SCAN+rVV10", "program": "our DFT code", "energy_above_hull_meV_per_atom": 170, "magnetic_order": "none"}, "notes_on_the_results": {"notes": ["The remaining notes are on the crystal's structure and ground state.", "Its volume ends 5% smaller than in the measured structure from which it began. The calculation leaves out thermal and zero-point expansion."]}, "run_times": {"this_property": ["Our DFT code, r²SCAN+rVV10 single point with Bader charges (44 atoms, 96 k-points): 27 s on 16 vCPUs (AMD EPYC)."]}}